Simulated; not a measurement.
{"material": "amorphous SiO₂/largely crystalline HfO₂ with an oxide layer of 75% Bi and 25% La", "family": "dipole layers between amorphous silica and largely crystalline hafnia", "design": {"dopant": "La", "codopant": "Bi", "share": 75}, "added_cations_1e14_per_cm2": {"Bi": 5.44, "La": 1.81}, "method": "Learned potentials made this structure. NEP89 quenched the two films, and PET-MAD relaxed them, and then, with every mass set to 25 u, melted the middle of the stack at 5000 K, held it at 3200 K for 4.5 ps, cooled it to 1400 K in 9 ps and then to 100 K, and relaxed it. r²SCAN at 500 eV (PAW, Γ point, dipole correction) then relaxed it for up to 12 steps, towards 0.12 eV/Å. Atoms tagged 0 stayed where the potentials put them, and those tagged 2 moved as one body. The undoped stacks' and crystalline oxides' values were calculated beforehand in the DFT code, with the same PAW files. A threshold shift is the vacuum step of a blank, which is the same stack with a layer of HfO₂, less this stack's.", "check_against_measurements": "This method missed its check: for six elements, differences between mean shifts were 0.32 V off, where 0.25 was allowed and predicting no change gives 0.44. That supports a large change's direction, and not its size. The other quantities are unchecked. No measured shift was compared for Bi.", "limits": "There is no silicon channel, gate metal or fixed charge, and the layer was put at the interface by hand. The potentials have no explicit long-range electrostatics. PET-MAD's energies favour large dipoles more than r²SCAN's do, so it probably exaggerates differences between layers. The slab's free faces can set its gap. The melt's height is fixed by an assumed volume for each oxide, which the added thickness mostly repeats.", "note": "This is one small glass. Its step scatters from glass to glass by 0.6 to 1.2 V, depending on the layer, so only the mean of many is a prediction. A state's shares are as the DFT code divides it among the atoms, and another division would give other shares.", "zero_of_the_shifts": "The blank only adds HfO₂ to HfO₂, which should shift nothing, yet its vacuum step lies 0.26 ± 0.05 V from that of the stack with no layer, for an unknown cause. So the zero of these shifts is unsure by about that much, and those from the blank were mostly more negative than the measured ones.", "threshold_shift_of_all_cells_V": {"mean": -0.705, "standard_error": 0.06, "cells": 126, "mean_from_the_stack_with_no_layer": -0.448}, "r2SCAN": {"vacuum_step_hafnia_less_silica_eV": -0.049, "slab_gap_eV": 3.724, "highest_filled_state_shares": {"O": 0.95, "Si": 0.0, "Hf": 0.04, "La": 0.0, "Bi": 0.0}, "lowest_empty_state_shares": {"O": 0.48, "Si": 0.03, "Hf": 0.01, "La": 0.06, "Bi": 0.43}, "threshold_shift_V": -1.611, "largest_force_left_eV_per_angstrom": 0.082, "dopants": {"Bi": {"effective_coordination_number": 3.67, "oxygen_bond_angstrom": 2.174, "share_of_its_oxygens_on_Si": 0.19, "share_of_its_oxygens_on_Hf": 0.76}, "La": {"effective_coordination_number": 3.92, "oxygen_bond_angstrom": 2.354, "share_of_its_oxygens_on_Si": 0.67, "share_of_its_oxygens_on_Hf": 0.33}}, "Si_O_Si_bridges": 43, "oxygens_on_one_Si": 10, "O_O_bonds": 0}, "structure_from_the_learned_potentials": {"cell_angstrom": [10.5, 10.5, 30.0], "elements": "O O O O O O Si O O O O Si O Si O O O O O O Si Si O O O Si O O Si Si O O Si O O O Si Si O O O Si O Si O Si O O O O O Si Si Si O O Si Si O Si O Si O Si O O O Si O O O Si O Hf Hf O O Hf O Hf Hf O O Hf O O Hf O O O O O Hf Hf Hf O O O O O O Hf O Hf O O O Hf O Hf O Hf Hf Hf O O Hf O O O O O O Hf O O O O O O O O Hf O O O Hf Hf O O Hf Hf O O O La O O Bi O O Bi O O O Bi Bi O La O Bi Bi O O", "tags": "01110010100100101010101110010100001011001011010001100111001001001101110112221122112222222111111122212222122211122111112121111222112112212122211111111111111111111111", "positions_angstrom": [[5.513, 0.102, 5.782], [9.508, 0.609, 9.96], [9.163, 4.59, 11.951], [6.182, 7.382, 10.8], [1.048, 9.253, 6.546], [4.401, 6.578, 8.671], [4.321, 3.528, 9.917], [0.268, 1.223, 5.741], [6.635, 3.289, 13.502], [9.171, 1.807, 7.728], [7.974, 6.078, 5.613], [8.243, 0.36, 10.957], [6.774, 4.021, 6.592], [9.333, 6.546, 8.355], [8.725, 9.65, 11.925], [2.059, 8.61, 8.86], [2.872, 6.422, 12.132], [5.366, 3.629, 8.673], [9.436, 6.434, 9.967], [2.837, 3.448, 9.233], [5.108, 7.72, 9.63], [8.251, 4.642, 6.392], [4.477, 4.686, 11.075], [7.616, 7.649, 13.129], [8.016, 1.618, 11.934], [6.03, 10.327, 8.797], [4.247, 4.987, 6.629], [5.507, 9.19, 12.87], [10.263, 1.562, 8.88], [2.543, 9.158, 10.296], [8.074, 7.434, 7.8], [4.642, 2.486, 6.374], [9.298, 1.867, 6.107], [9.106, 3.44, 5.67], [2.05, 10.318, 15.734], [2.879, 0.58, 6.282], [3.677, 4.53, 15.361], [1.636, 7.34, 12.567], [4.71, 0.629, 8.256], [7.489, 8.835, 5.686], [4.497, 2.149, 10.804], [4.408, 0.924, 6.666], [2.62, 0.26, 10.474], [3.173, 1.428, 11.479], [7.22, 0.104, 7.743], [4.128, 5.478, 12.492], [5.75, 8.758, 8.559], [9.016, 5.047, 7.781], [2.831, 7.26, 6.725], [3.385, 0.888, 12.965], [1.967, 2.563, 11.499], [1.318, 0.357, 6.662], [1.547, 7.996, 7.452], [1.525, 3.502, 10.234], [0.196, 6.664, 12.318], [1.044, 4.968, 10.657], [7.268, 7.373, 6.367], [4.265, 6.544, 7.049], [2.018, 7.668, 16.81], [5.257, 3.793, 7.06], [1.049, 0.831, 8.199], [6.098, 7.789, 12.439], [5.643, 7.14, 6.406], [7.098, 10.354, 6.131], [6.772, 0.128, 10.217], [3.988, 8.512, 10.478], [0.276, 7.023, 7.735], [8.45, 9.049, 13.442], [5.38, 6.387, 12.976], [0.206, 2.934, 9.533], [8.124, 0.929, 5.469], [10.14, 5.624, 11.207], [7.133, 7.898, 18.637], [0.395, 1.889, 24.1], [0.396, 7.144, 24.098], [5.648, 3.042, 24.522], [5.654, 10.409, 20.71], [6.093, 6.131, 17.817], [9.149, 8.293, 24.523], [9.146, 9.729, 22.994], [0.384, 2.102, 20.625], [8.786, 9.525, 20.864], [2.141, 8.291, 24.524], [7.395, 7.145, 24.103], [7.395, 0.64, 22.514], [3.895, 0.639, 22.511], [2.146, 4.478, 23.001], [5.646, 8.293, 24.531], [9.146, 5.851, 24.472], [5.576, 3.919, 20.943], [7.264, 5.524, 19.446], [2.52, 9.509, 20.895], [7.55, 7.28, 20.501], [3.668, 3.691, 20.007], [5.624, 2.697, 17.374], [6.999, 2.308, 19.023], [7.399, 3.366, 22.707], [3.896, 5.891, 22.516], [0.399, 5.882, 22.519], [4.282, 3.129, 15.876], [0.397, 3.356, 22.709], [3.895, 7.142, 24.103], [5.643, 0.602, 24.468], [2.145, 9.727, 22.993], [1.752, 7.895, 14.075], [0.396, 8.606, 22.7], [2.148, 5.849, 24.473], [5.647, 4.482, 22.997], [2.311, 6.708, 19.655], [3.745, 0.548, 20.252], [4.4, 7.305, 18.212], [5.645, 9.73, 22.999], [9.149, 4.48, 23.0], [3.768, 7.982, 20.113], [9.635, 8.57, 16.897], [9.194, 4.647, 21.003], [0.396, 5.561, 20.106], [5.565, 7.535, 20.804], [2.144, 3.038, 24.529], [4.698, 4.756, 18.552], [3.896, 3.365, 22.712], [9.667, 5.883, 15.439], [2.029, 4.528, 20.942], [2.857, 5.924, 17.707], [4.396, 5.786, 16.132], [9.145, 0.599, 24.467], [3.897, 8.613, 22.714], [0.395, 0.632, 22.515], [6.84, 4.355, 16.823], [8.418, 10.365, 18.517], [7.395, 5.892, 22.519], [7.713, 10.121, 14.384], [7.494, 3.717, 20.358], [9.146, 3.041, 24.526], [5.644, 5.851, 24.471], [2.456, 3.943, 18.31], [7.396, 1.896, 24.096], [7.559, 0.57, 20.211], [7.395, 8.613, 22.712], [2.144, 0.597, 24.465], [3.895, 1.892, 24.097], [0.242, 7.478, 15.677], [3.611, 9.664, 18.714], [8.807, 2.018, 20.834], [0.498, 0.725, 19.339], [1.349, 10.303, 13.777], [2.139, 4.86, 15.857], [4.376, 2.02, 18.936], [7.614, 5.414, 14.983], [3.75, 4.51, 13.715], [0.032, 3.582, 19.312], [0.647, 3.738, 17.251], [9.603, 7.108, 20.171], [6.037, 1.116, 16.305], [2.481, 2.05, 20.693], [10.267, 9.23, 19.16], [7.568, 9.208, 16.877], [6.958, 7.019, 16.17], [5.871, 1.014, 13.975], [1.654, 8.699, 11.606], [3.57, 9.116, 16.645], [7.32, 3.582, 11.617], [0.611, 5.735, 17.949], [9.881, 8.741, 14.166]]}, "structure_after_r2SCAN": {"cell_angstrom": [10.5, 10.5, 30.0], "elements": "O O O O O O Si O O O O Si O Si O O O O O O Si Si O O O Si O O Si Si O O Si O O O Si Si O O O Si O Si O Si O O O O O Si Si Si O O Si Si O Si O Si O Si O O O Si O O O Si O Hf Hf O O Hf O Hf Hf O O Hf O O Hf O O O O O Hf Hf Hf O O O O O O Hf O Hf O O O Hf O Hf O Hf Hf Hf O O Hf O O O O O O Hf O O O O O O O O Hf O O O Hf Hf O O Hf Hf O O O La O O Bi O O Bi O O O Bi Bi O La O Bi Bi O O", "tags": "01110010100100101010101110010100001011001011010001100111001001001101110112221122112222222111111122212222122211122111112121111222112112212122211111111111111111111111", "positions_angstrom": [[5.513, 0.102, 5.782], [9.527, 0.554, 9.903], [9.16, 4.558, 11.872], [6.158, 7.336, 10.759], [1.048, 9.253, 6.546], [4.401, 6.578, 8.671], [4.317, 3.523, 9.902], [0.268, 1.223, 5.741], [6.555, 3.244, 13.258], [9.171, 1.807, 7.728], [7.974, 6.078, 5.613], [8.276, 0.306, 10.91], [6.774, 4.021, 6.592], [9.333, 6.546, 8.355], [8.737, 9.532, 11.785], [2.059, 8.61, 8.86], [2.874, 6.487, 11.987], [5.366, 3.629, 8.673], [9.422, 6.454, 9.958], [2.837, 3.448, 9.233], [5.087, 7.73, 9.62], [8.251, 4.642, 6.392], [4.512, 4.733, 10.967], [7.594, 7.585, 13.029], [8.136, 1.568, 11.893], [6.03, 10.327, 8.797], [4.247, 4.987, 6.629], [5.487, 9.148, 12.789], [10.263, 1.562, 8.88], [2.533, 9.184, 10.284], [8.074, 7.434, 7.8], [4.642, 2.486, 6.374], [9.298, 1.867, 6.107], [9.106, 3.44, 5.67], [1.998, 10.36, 15.659], [2.879, 0.58, 6.282], [3.5, 4.541, 15.097], [1.629, 7.358, 12.512], [4.71, 0.629, 8.256], [7.489, 8.835, 5.686], [4.473, 2.153, 10.801], [4.408, 0.924, 6.666], [2.59, 0.29, 10.402], [3.132, 1.425, 11.444], [7.22, 0.104, 7.743], [4.094, 5.504, 12.357], [5.75, 8.758, 8.559], [9.016, 5.047, 7.781], [2.831, 7.26, 6.725], [3.343, 0.831, 12.899], [1.94, 2.569, 11.477], [1.318, 0.357, 6.662], [1.547, 7.996, 7.452], [1.517, 3.509, 10.215], [0.207, 6.637, 12.281], [1.038, 4.982, 10.588], [7.268, 7.373, 6.367], [4.265, 6.544, 7.049], [1.93, 7.696, 16.638], [5.257, 3.793, 7.06], [1.049, 0.831, 8.199], [6.075, 7.742, 12.388], [5.643, 7.14, 6.406], [7.098, 10.354, 6.131], [6.772, 0.15, 10.208], [3.997, 8.574, 10.452], [0.276, 7.023, 7.735], [8.465, 8.962, 13.312], [5.331, 6.37, 12.935], [0.188, 2.933, 9.532], [8.124, 0.929, 5.469], [10.138, 5.617, 11.173], [6.877, 7.904, 18.331], [0.152, 1.878, 23.716], [0.152, 7.133, 23.714], [5.404, 3.031, 24.137], [5.441, 10.399, 20.354], [5.904, 6.099, 17.507], [8.906, 8.283, 24.139], [8.903, 9.718, 22.61], [0.162, 2.316, 20.221], [8.559, 9.506, 20.497], [1.897, 8.281, 24.14], [7.152, 7.134, 23.719], [7.151, 0.629, 22.129], [3.651, 0.629, 22.127], [1.902, 4.467, 22.617], [5.402, 8.282, 24.146], [8.902, 5.84, 24.088], [5.337, 3.916, 20.565], [7.052, 5.522, 19.119], [2.26, 9.487, 20.514], [7.34, 7.31, 20.184], [3.406, 3.658, 19.651], [5.391, 2.672, 17.079], [6.756, 2.282, 18.694], [7.155, 3.355, 22.323], [3.652, 5.88, 22.132], [0.155, 5.872, 22.134], [4.005, 3.124, 15.648], [0.154, 3.346, 22.325], [3.651, 7.131, 23.718], [5.399, 0.591, 24.084], [1.901, 9.716, 22.609], [1.744, 7.869, 14.024], [0.152, 8.596, 22.316], [1.905, 5.839, 24.089], [5.404, 4.472, 22.613], [2.128, 6.616, 19.381], [3.521, 0.524, 19.905], [4.233, 7.262, 17.958], [5.402, 9.719, 22.615], [8.906, 4.469, 22.616], [3.558, 7.941, 19.84], [9.508, 8.419, 16.709], [8.995, 4.623, 20.623], [0.139, 5.602, 19.69], [5.36, 7.528, 20.505], [1.9, 3.028, 24.145], [4.48, 4.705, 18.208], [3.652, 3.354, 22.328], [9.561, 5.657, 15.237], [1.636, 4.37, 20.546], [2.696, 5.914, 17.424], [4.254, 5.783, 15.845], [8.901, 0.588, 24.083], [3.653, 8.602, 22.33], [0.151, 0.622, 22.131], [6.648, 4.279, 16.53], [8.267, 10.375, 18.171], [7.151, 5.881, 22.135], [7.748, 10.101, 14.186], [7.265, 3.71, 19.994], [8.902, 3.03, 24.142], [5.4, 5.84, 24.087], [2.169, 3.964, 17.964], [7.152, 1.885, 23.712], [7.346, 0.574, 19.852], [7.151, 8.603, 22.328], [1.901, 0.586, 24.081], [3.651, 1.881, 23.713], [0.159, 7.263, 15.606], [3.475, 9.618, 18.41], [8.599, 2.025, 20.461], [0.249, 0.874, 18.984], [1.228, 10.304, 13.76], [1.958, 4.969, 15.511], [4.137, 2.017, 18.612], [7.498, 5.306, 14.737], [3.629, 4.462, 13.47], [-0.348, 3.696, 18.786], [0.387, 3.809, 16.79], [9.378, 7.123, 19.764], [5.797, 1.062, 16.04], [2.251, 2.011, 20.322], [10.142, 9.34, 18.897], [7.47, 9.118, 16.604], [6.864, 6.934, 15.896], [5.827, 0.928, 13.769], [1.618, 8.725, 11.561], [3.524, 9.069, 16.389], [7.376, 3.48, 11.436], [0.421, 5.848, 17.491], [9.854, 8.598, 14.051]]}, "run_times": ["melt and quench of 2 cells with the learned potential PET-MAD, 64 runs (164 atoms): 2,636 to 8,797 s each on 4 vCPUs (AMD EPYC, Intel Xeon).", "r²SCAN relaxation, 127 runs (164 atoms): 116 to 1,249 s each on 16 vCPUs (AMD EPYC, Intel Xeon).", "HSE06 single point, 4 runs (164 atoms): 659 to 1,110 s each on 16 vCPUs (Intel Xeon)."]}